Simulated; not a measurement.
{"formula": "Sc4Sb3", "space_group": "I-43d", "property": "magnetic ordering temperature, exchange couplings and magnons", "method": {"name": "r²SCAN linear response, with a classical Monte Carlo", "program": "The DFT code and UppASD 6.0.2"}, "notes": ["The spins are turned slightly, with all the electrons free to relax, and the energy is mapped on E = −Σ J e·e over pairs of unit vectors, so a positive J favours parallel spins.", "The Curie–Weiss temperature is much rougher than an ordering temperature, and can have the wrong sign where couplings compete.", "A coupling's neighbours are the number of such pairs that an atom of its first site has, on average.", "The values leave out spin–orbit coupling.", "The remaining notes are on the crystal's structure and ground state.", "r²SCAN can give a metal moments that are too large, or that the real one lacks, and can choose the wrong order."], "caution": "Some of these results are doubtful; see the notes after them.", "values": {"curie_temperature_K": 454, "mean_field_temperature_K": 677, "curie_weiss_temperature_K": 677, "model_keeps_the_order": true, "magnon_bandwidth_meV": 793, "mean_spins_with_what_they_induce_μB": {"Sc": 0.73}, "chief_couplings": [{"pair": "Sc–Sc", "distance_Å": 3.3, "neighbours": 3, "J_meV": 39.6}, {"pair": "Sc–Sc", "distance_Å": 3.77, "neighbours": 2, "J_meV": 10.5}, {"pair": "Sc–Sc", "distance_Å": 4.23, "neighbours": 6, "J_meV": 6.9}, {"pair": "Sc–Sc", "distance_Å": 5.69, "neighbours": 6, "J_meV": 1.2}, {"pair": "Sc–Sc", "distance_Å": 7.55, "neighbours": 2, "J_meV": 2.0}, {"pair": "Sc–Sc", "distance_Å": 7.55, "neighbours": 6, "J_meV": -1.4}]}, "structure": {"cell": {"a": 8.716}, "sites": [["Sc", "16c", 0.0773, 0.0773, 0.0773], ["Sb", "12a", 0.375, 0, 0.25]], "relaxed_in": "r²SCAN", "starting_structure": "a calculated one, made by putting other elements into a structure from the Materials Project or the Crystallography Open Database and relaxing it with the learned potential PET-OMat"}, "ground_state": {"method": "r²SCAN", "program": "dft", "energy_above_hull_meV_per_atom": 16, "magnetic_order": "ferromagnetic"}, "notes_on_the_results": {"notes": ["In this calculation it is a metal. The moment on Sb (0.12 μB) counts as induced, and not as a spin. Induced moments are by Hirshfeld's partitioning.", "All of one atom's couplings add up to: Sc +175 meV. The model fades them out between 12 and 24 Å, and each sum is of the faded ones, though the chief couplings are given whole.", "In the model this order is stable against every small turn, so no spiral, canting or other order lies lower.", "Moments this small change their size as they turn, which the model leaves out, so the temperatures may be wrong by a factor of two or more.", "The magnons are from linear spin-wave theory without anisotropy, and the stiffness D of ħω = Dq² is 502 meV Å². That is an exchange stiffness A of 3.6 pJ/m. But the long waves depend too much on distant couplings for that to be given as a value. The higher magnons would be broadened by the electrons' spin flips. The model holds these small moments at a fixed size, so its magnons may be far off.", "The response is on a k-mesh of 343 points, with a smearing of 0.1 eV.", "A metal's distant couplings converge slowly. In our test on 142 metals of up to 16 atoms, by the force theorem, a k-mesh 1.5 times as fine, with the couplings faded out by 36 Å, changed the mean-field temperature by a median 1%. It changed those stiffnesses and magnon speeds that we would give as values by a median 3%, and one in ten by over 14%, and it reversed the order's stability against small turns in 9 of the metals."]}, "run_times": {"this_property": ["r²SCAN single point (14 atoms, 4×4×4 k-mesh, spin-polarised, light settings): 16 s on 4 vCPUs (Intel Xeon).", "r²SCAN single point with exchange couplings (14 atoms, 7×7×7 k-mesh, spin-polarised): 22 min on 16 vCPUs (Intel Xeon).", "UppASD, classical Heisenberg Monte Carlo temperature scan with the model's ground state and spin waves (8 spins and 5,568 couplings per cell, supercells of some thousands of spins): 4.7 min on 4 vCPUs (AMD EPYC).", "Together these used 6.1 vCPU-hours."]}}